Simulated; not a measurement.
{"formula": "Pb3(B3O7)(NO3)", "space_group": "Pnma", "property": "the gap and the moments in HISS, a hybrid with two range separations", "method": {"name": "a middle-range hybrid, starting from the crystal as relaxed in r²SCAN", "program": "dft", "run_in": "HISS", "in_general": "HISS has exact exchange only at middle range (Lucero et al., 2012). Spin–orbit coupling and zero-point motion are left out. Allowing for those, in our tests it usually beat HSE06 in main-group semiconductors above 1.5 eV (tetrahedral ones mostly within 0.3), copper and silver halides, and wide-gap ionic crystals, though there it stays too narrow. Narrower gaps were too wide, and transition-metal oxides' by up to 3 eV. The DFT code gives the levels and the moments, and our own scripts find the band edges among them.", "caveats": ["Spin–orbit coupling, which is left out, may narrow this gap. In our tests on 186 insulators with lead, pooled over methods from PBE and r²SCAN to hybrids and G₀W₀, it took 0.3 eV off the gap in the median, and up to 1.4.", "The authors of HISS fitted its three parameters partly to the band gaps of a small set of solids, and this crystal may have been among them."]}, "notes": ["The DFT code calculated the crystal as relaxed in r²SCAN, with no atom moved, in HISS, which has exact exchange only at middle range, on PBE: at most 36%, where two electrons are 0.8 Å apart, and none where they meet or are far apart."], "structure": {"cell": {"a": 10.392, "b": 7.987, "c": 11.162}, "sites": [["Pb", "4c", 0.2248, 0.25, 0.0387], ["Pb", "8d", 0.0802, 0.5206, 0.768], ["B", "4c", 0.1581, 0.25, 0.3046], ["B", "8d", 0.1243, 0.0982, 0.4969], ["N", "4c", 0.3863, 0.25, 0.5866], ["O", "4c", 0.0512, 0.25, 0.218], ["O", "4c", 0.1055, 0.25, 0.5559], ["O", "4c", 0.2801, 0.25, 0.2377], ["O", "4c", 0.3712, 0.25, 0.6977], ["O", "8d", 0.1038, 0.6137, 0.0308], ["O", "8d", 0.1216, 0.5448, 0.5628], ["O", "8d", 0.1519, 0.0958, 0.3772]], "relaxed_in": "r²SCAN", "starting_structure": "a measured one from the Crystallography Open Database"}, "values": {"band_gap_by_HISS_in_eV": 5.02, "excess_of_the_least_direct_gap_over_the_band_gap_by_HISS_in_eV": 0.01}, "notes_on_the_results": {"notes": ["Band gap (HISS): 5.02 eV, indirect, from Γ to the zone-boundary point k = (0.5, 0, 0.5). The least direct gap is 5.03 eV, at Γ. The nitrate ion also absorbs light near 4.1 eV, by an excitation within the ion, which a band gap leaves out (in water at 303 nm: Holliman et al., 2017, Sci. Rep. 7, 11105). Spin–orbit coupling, which is left out, may narrow this gap. In our tests on 186 insulators with lead, pooled over methods from PBE and r²SCAN to hybrids and G₀W₀, it took 0.3 eV off the gap in the median, and up to 1.4. r²SCAN's own gap is 3.52 eV, and its least direct gap is 3.56 eV. Here k is in the reciprocal axes of the conventional cell."]}, "run_times": {"this_calculation": ["HISS single point with band energies (68 atoms, 8 k-points, bands at 4 k-points): 4.4 min on 32 vCPUs (AMD EPYC)."]}}